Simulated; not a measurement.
{"formula": "BSF", "space_group": "P2_1/m", "property": "band gap under pressure", "method": {"name": "r²SCAN+rVV10, from cells of slightly less and more volume with the shape and atoms relaxed, at 0 K", "program": "dft", "known_error": "In our tests of r²SCAN on nine mostly stiff crystals without moments, the gap's dE/d ln V was on average 1.0 eV from the measured one and its dE/dP 7 meV per GPa, though a soft crystal's error per GPa can be many times that."}, "notes": ["Its molecules, chains or layers are only weakly bound to one another, so the modulus, and any slope per GPa, is rough.", "The remaining notes are on the crystal's structure and ground state.", "The gap in r²SCAN+rVV10 is typically 20 to 30% too narrow, by our tests."], "caution": "Some of these results are doubtful; see the notes after them.", "values": {"gap_slope_with_pressure_meV_per_GPa": -17.7, "gap_slope_with_log_volume_eV": 0.26, "least_direct_gap_slope_with_log_volume_eV": -0.04, "hydrostatic_bulk_modulus_GPa": 14.6}, "structure": {"cell": {"a": 4.895, "b": 3.068, "c": 5.971, "beta": 94.47}, "sites": [["B", "2e", 0.0291, 0.25, 0.3297], ["S", "2e", 0.2141, 0.25, 0.6422], ["F", "2e", 0.1891, 0.25, 0.1585]], "relaxed_in": "r²SCAN+rVV10", "starting_structure": "a calculated one from the Alexandria database"}, "ground_state": {"method": "r²SCAN+rVV10", "program": "dft", "energy_above_hull_meV_per_atom": 73, "band_gap_eV": 3.27, "magnetic_order": "none"}, "notes_on_the_results": {"notes": ["With 2% less and more volume (steps of 0.02 in ln V), and the shape and atoms relaxed, the pressure changes by +0.32 and −0.26 GPa, which is a bulk modulus of 14.6 GPa. Each 1% of volume changes a by 0.66%, b by 0.05% and c by 0.31%, and the angles too.", "The r²SCAN+rVV10 gap changes by −5 meV when squeezed and by +5 meV when stretched, so dE/d ln V is 0.26 eV and dE/dP is −17.7 meV per GPa.", "The least direct gap changes by 0 meV when squeezed and by −1 meV when stretched, so its dE/d ln V is −0.04 eV and its dE/dP is 2.9 meV per GPa.", "A slope of under 1 eV in the volume is within the method's error, so even its sign is unsure.", "The remaining notes are on the crystal's structure and ground state.", "The crystal lies 73 meV per atom above another structure of this formula, one from our own calculations in space group P3m1, whose strongest bonds, judged by their lengths, form layers."]}, "run_times": {"this_property": ["r²SCAN+rVV10 relaxation in a fixed cell, 9 runs (6 atoms, 420 k-points): from 4 s (1 step) to 19 s (5 steps) on 16 vCPUs, summing to 85 s.", "r²SCAN+rVV10 single point with band energies, 3 runs (6 atoms, 96 k-points, bands at 97 k-points): 7 to 12 s each on 4 vCPUs (Intel Xeon), summing to 31 s.", "Together these used 25 vCPU-minutes."]}}